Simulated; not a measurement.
{"formula": "Pd6AgAs", "space_group": "C2/m", "property": "relaxed structure and formation energy", "method": {"name": "r²SCAN", "program": "dft", "known_error": "On alloys and other crystals with few anions or none in our tests, it missed measured formation enthalpies by 0.05 eV per atom and volumes by 1.5% on average. Its competing phases and elements may have used any of our builds. Put on one zero, their energies agreed within 0.13 meV per atom in nine of ten, but about one magnetic run in fifty ended in another state."}, "notes": ["A learned potential took the relaxation's first steps, and DFT finished it. No distortion of lower symmetry was looked for, except any that an order of spins or orbitals brings, so the crystal may be unstable against one.", "The hull is built from a list of measured and predicted phases of these elements, in the same method. Most of those were relaxed by a learned potential and then loosely by DFT, which in a few left the potential's cell as it was.", "In our tests the cohesive energies of 22 transition metals missed by 0.4 eV per atom on average, and a compound carries its elements' errors in proportion.", "The states at the Fermi level are averaged over about 0.1 eV.", "A label such as Pd1 counts that element's sites, in the structure's order.", "The formation energy is relative to fcc Pd (ferromagnetic in r²SCAN, unlike the real metal; the moments lower that metal by about 10 meV per Pd atom), fcc Ag and black As (not its usual form).", "Our list of phases has no other structure of this formula, so none was compared."], "values": {"formation_energy_eV_per_atom": -0.167, "energy_above_hull_meV_per_atom": 57, "cohesive_energy_eV_per_atom": 3.96, "band_gap_eV": 0.0, "states_at_fermi_level_per_eV_per_atom": 0.52, "unenhanced_sommerfeld_coefficient_mJ_per_K2_per_mol_of_atoms": 1.22, "density_g_per_cm3": 11.08, "volume_Å3_per_atom": 15.38, "magnetic_order": "none", "dimensions_of_bonding": 3, "is_polar": false, "nearest_neighbours_Å": {"Pd–As": 2.41, "Pd–Ag": 2.61}, "neighbours": {"Pd1": "1 As at 2.41 Å, 1 Ag at 2.61 Å and 9 Pd at 2.62 to 3.13 Å [2 more As at 3.20 Å]", "Pd2": "1 As at 2.61 Å, 3 Ag (1 at 2.76 and 2 at 3.04 Å) and 9 Pd at 2.78 to 3.13 Å", "Pd3": "2 As at 2.62 Å, 9 Pd at 2.73 to 2.96 Å and 2 Ag at 2.89 Å", "Ag": "12 Pd at 2.61 to 3.04 Å", "As": "8 Pd (2 at 2.41, 2 at 2.61 and 4 at 2.62 Å) [AsPd₈ cube]"}, "lowest_mixture_of_other_formulas": [{"formula": "Pd5As", "space_group": "C2/m", "share_of_atoms": 0.75, "formation_energy_eV_per_atom": -0.273, "structure_is_from": "the Materials Project"}, {"formula": "PdAg", "space_group": "R-3m", "share_of_atoms": 0.25, "formation_energy_eV_per_atom": -0.076, "structure_is_from": "the Materials Project"}], "energy_above_that_mixture_meV_per_atom": 57}, "structure": {"cell": {"a": 9.079, "b": 4.318, "c": 6.769, "beta": 111.96}, "sites": [["Pd", "4i", 0.22, 0, 0.3817], ["Pd", "4i", 0.2468, 0, 0.8562], ["Pd", "4i", 0.4812, 0, 0.2733], ["Ag", "2a", 0, 0, 0], ["As", "2c", 0, 0, 0.5]], "relaxed_in": "r²SCAN", "before_relaxation": {"source": "a calculated one from the Alexandria database", "space_group": "C2/m", "cell": {"a": 9.16, "b": 4.349, "c": 6.861, "beta": 112.01}, "sites": [["Pd", "4i", 0.2209, 0, 0.3819], ["Pd", "4i", 0.2479, 0, 0.8564], ["Pd", "4i", 0.4818, 0, 0.2732], ["Ag", "2a", 0, 0, 0], ["As", "2c", 0, 0, 0.5]]}}, "notes_on_the_results": {"notes": ["No lower state came from starting with parallel spins."]}, "run_times": {"relaxation_and_ground_state": ["The learned potential PET-MAD, first guess at the structure, which DFT may not use (8 atoms): 13 s on 4 vCPUs (AMD EPYC).", "r²SCAN single point, 4 runs (8 atoms): from 16 s (72 k-points, spin-polarised) to 40 s (280 k-points, spin-polarised, light settings) on 4 vCPUs (Intel Xeon), summing to 99 s.", "r²SCAN single point (8 atoms, 720 k-points): 16 s on 16 vCPUs (Intel Xeon).", "r²SCAN relaxation (8 atoms, 288 k-points, 6 steps): 30 s on 16 vCPUs (Intel Xeon).", "r²SCAN single point with band energies (8 atoms, 400 k-points, bands at 482 k-points): 15 s on 16 vCPUs (Intel Xeon).", "Together these used 24 vCPU-minutes."]}}